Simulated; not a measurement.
{"formula": "Ca2Cu2Au", "space_group": "C2/m", "property": "orbital make-up of the electronic states", "method": {"name": "r²SCAN, with Löwdin's projections of the states", "program": "our DFT code", "known_error": "In our tests on 61 crystals, our DFT code and VASP agreed within 0.05 eV on a centre and 1 point on a share nine times in ten, but another choice of orbitals often changes a share by 10 to 60% of itself, and typically moves a centre by 0.1 eV, or by 0.3 for an early metal's d and 0.7 for a metal's p."}, "notes": ["Our DFT code projects the states on free atoms' orbitals, made orthogonal by Löwdin's method, and our own script averages over energy, so counts and shares are approximate.", "A shell's centre is the mean energy of the middle 80% of its filled states, over all its element's atoms, and its marks are the means around their 10% and 90% points. Its count includes its share of the bonds, so a formally empty shell has one too.", "Energies are from the Fermi level, and states are counted down to −12 eV. A shell may have gaps between its marks, so its centre is a mean and needn't be a level. Weight in a distant band can pull a mark far out, and the centre too.", "Densities of states are of both spins, and are converged to about 5%, except beside narrow peaks and in dips. Those at the Fermi level are averaged over about 0.1 eV, so beside a steep edge they take in its tail.", "The empty d shell of Ca is projected on for the shares, and not for the counts.", "The d shell of Ca is wide enough to take in part of the neighbours' states, so its weight at the Fermi level can be too high.", "These states are calculated without spin–orbit coupling, which would split Au 5d."], "caution": "Some of these results are doubtful; see the notes after them.", "values": {"filled_shells": {"Cu 3d": {"electrons_per_atom": 9.9, "centre_eV": -2.83, "lower_mark_eV": -3.7, "upper_mark_eV": -2.2}, "Au 5d": {"electrons_per_atom": 9.8, "centre_eV": -5.08, "lower_mark_eV": -5.6, "upper_mark_eV": -3.5}}, "states_at_the_fermi_level_per_eV_per_atom": 0.42, "mean_states_per_eV_per_atom_in_ranges_from_the_fermi_level": {"−1.5 to 0 eV": 0.33, "−0.3 to 0 eV": 0.36, "0 to 0.3 eV": 0.45, "0 to 1.5 eV": 0.61}, "shares_at_the_fermi_level_percent": {"Ca 3d": 38, "Cu 3d": 6, "Au 5d": 2, "the rest": 53}, "states_at_the_fermi_level_per_eV_per_atom_of_its_element": {"Ca 3d": 0.41, "Cu 3d": 0.061, "Au 5d": 0.05}}, "structure": {"cell": {"a": 10.484, "b": 4.326, "c": 10.715, "beta": 117.02}, "sites": [["Ca", "4i", 0.0182, 0, 0.3398], ["Ca", "4i", 0.197, 0, 0.1165], ["Cu", "4i", 0.3692, 0, 0.4472], ["Cu", "4i", 0.4887, 0, 0.1061], ["Au", "4i", 0.2761, 0, 0.6596]], "relaxed_in": "r²SCAN", "starting_structure": "a calculated one from the Alexandria database"}, "ground_state": {"method": "r²SCAN", "program": "our DFT code", "energy_above_hull_meV_per_atom": 82, "magnetic_order": "none"}, "notes_on_the_results": {"notes": ["Within 1.5 eV of the Fermi level the density of states, per eV and atom and averaged over about 0.1 eV, is highest (0.82) at +1.10 eV. Within 1.5 eV of the Fermi level it is lowest (0.27) at −0.50 eV.", "The rest of the states lies in shells that aren't named, such as most elements' outer s, or in no orbital, as between the atoms. At the Fermi level it is so large that the named shells are a poor description. Most metals' empty p shells aren't projected on, so their neighbours' counts and shares take in part of that weight."]}, "run_times": {"this_property": ["Our DFT code, r²SCAN single point with density of states, 2 runs (10 atoms, 9×9×9 k-mesh, 17×17×17 k-mesh for the density of states): 1.7 to 1.9 min each on 16 vCPUs (AMD EPYC).", "Of these, the runs added for the analysis of the shells (methods run: r²SCAN) used 30 vCPU-minutes.", "Of these, the runs added for the analysis of the Fermi level (methods run: r²SCAN) used 27 vCPU-minutes.", "A calculation may also rest on runs that weren't added for it."]}}